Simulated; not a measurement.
{"formula": "CdSiAsP", "space_group": "I2_12_12_1", "property": "point defect", "of": {"defect": "Si vacancy"}, "method": {"name": "r²SCAN supercell at one k-point, searched from several starting structures in PBEsol, corrected for its size, and set against HSE06's band edges", "program": "VASP 6.6.1, with our DFT code for the band edges and the permittivity, and pydefect 0.10.1 for the correction", "known_error": "This sort of defect wasn't checked systematically, but donors' levels deeper than 0.1 eV were 0.4 eV from measured ones on average, and anion vacancies' 0.6 eV; formation energies were 0.5 eV off for Schottky and Frenkel pairs, nearly all in halides, and a like calculation of neutral oxygen vacancies was 0.8 eV off."}, "notes": ["Charges from +2 to −4 were calculated, in a supercell of 48 atoms whose images lie 10.7 Å apart. There, at one mean-value k-point, away from Γ, VASP relaxed 48 defect structures with PBEsol, and then, with r²SCAN, the best at each charge that the defect held. A relaxation stops, often at its first step in the second functional, once it is predicted to gain under 4 meV more in the first or 8 meV in the second, and that gain is counted. One that runs out of steps may have up to 50 meV left. The size correction (after Kumagai and Oba) uses a static permittivity of 12.6 to 13.2 by axis.", "The remaining notes are on the crystal's structure and ground state.", "The gap in r²SCAN is typically 20 to 30% too narrow, by our tests."], "caution": "Some of these results are doubtful; see the notes after them.", "structure": {"cell": {"a": 5.766, "b": 5.846, "c": 10.705}, "sites": [["Cd", "4c", 0, 0.25, 0.1173], ["Si", "4c", 0, 0.25, 0.6208], ["As", "4a", 0.2884, 0, 0.25], ["P", "4b", 0.25, 0.5485, 0]], "relaxed_in": "r²SCAN", "starting_structure": "a calculated one, made by putting other elements into a structure from the Materials Project or the Crystallography Open Database and relaxing it with the learned potential PET-OMat"}, "values": {"host_band_gap_eV": 1.85, "stable_charges": [2, 1, 0, -3, -4], "further_charges_may_be_stable": true, "transition_levels": [{"charges": "+2/+1", "above_valence_band_eV": 0.47, "below_conduction_band_eV": 1.38}, {"charges": "+1/0", "above_valence_band_eV": 0.47, "below_conduction_band_eV": 1.38}, {"charges": "0/-3", "above_valence_band_eV": 1.4, "below_conduction_band_eV": 0.45}, {"charges": "-3/-4", "above_valence_band_eV": 1.66, "below_conduction_band_eV": 0.18}], "formation_energy_with_fermi_level_at_valence_band_top_eV": {"+2": 1.09, "+1": 1.56, "0": 2.03, "-1": 3.65, "-2": 4.86, "-3": 6.22, "-4": 7.88}, "formation_energy_with_fermi_level_in_mid_gap_eV": 2.03, "growth_for_these_energies": {"favours_the_defect": "most", "chemical_potentials_from_elements_at_0_K_eV": {"Si": -0.37}, "in_equilibrium_with": ["the phases into which the crystal would decompose, in its place", "solid CdSiAs₂ from the Materials Project", "solid CdAs₂ from the Materials Project"]}, "opposite_growth": {"chemical_potentials_from_elements_at_0_K_eV": {"Si": 0.0}, "in_equilibrium_with": ["the phases into which the crystal would decompose, in its place", "elemental Si"], "adds_to_formation_energy_eV": 0.37}, "unpaired_electrons": {"+2": 0, "+1": 1, "0": 0, "-3": 1, "-4": 0}, "capture_of_a_carrier": {"charge_before": -3, "captures": "hole", "zero_phonon_line_eV": 1.36, "relaxation_energy_eV": 0.26, "mean_phonon_energy_meV": 15, "huang_rhys_factor": 17.2, "classical_barrier_to_nonradiative_capture_eV": 1.14, "emission_peak_if_radiative_eV": 1.09, "emission_width_at_300_K_eV": 0.28}}, "ground_state": {"method": "r²SCAN", "program": "our DFT code", "energy_above_hull_meV_per_atom": 6, "magnetic_order": "none"}, "notes_on_the_results": {"notes": ["Aligned by the mean electrostatic potential, HSE06's valence-band top lies 0.25 eV below r²SCAN's, and its conduction-band bottom 0.11 eV above r²SCAN's, whose gap is 1.49 eV with the supercell's settings. Unless it is said below, a deep level stays put while those edges move, so its depth changes by that edge's shift.", "The level (0/−3) takes more than one electron at once (negative U), and there the charge −1 lies 0.22 eV higher and −2 lies 0.04 eV higher.", "At a charge of −4, its 2 nearest P (at first 2.27 Å away) move about 0.15 Å inwards, and its 2 nearest As (at first 2.35 Å away) move about 0.25 Å inwards. At a charge of −3, with one unpaired electron and 57% of the atoms' spin on two As, its 2 nearest P (at first 2.27 Å away) move about 0.15 Å inwards, and its 2 nearest As (at first 2.35 Å away) move about 0.3 Å inwards. At a charge of 0, one As atom nearby moves 2.1 Å, into the empty site, and then has 2 P at 2.34 to 2.38 Å and 1 As at 2.49 Å. At a charge of +1, with one unpaired electron and 39% of the atoms' spin on one Si, one As atom nearby moves 2.1 Å, into the empty site, and then has 2 P at 2.36 Å and 1 As at 2.48 Å. At a charge of +2, one As atom nearby moves 2.0 Å, into the empty site, and then has 2 P at 2.36 Å and 1 As at 2.47 Å.", "These energies put the crystal 6 meV per atom above its competing phases of other formulas, which is within the functional's error, so it is taken as level with them, which narrows the chemical potentials' range or fixes them.", "At a charge of −3 the defect can capture a hole from the valence-band top, which frees 1.36 eV. The atoms then move, by 4.1 amu^½ Å in mass-weighted distance, and give 0.26 eV to phonons, so the emission peaks at 1.09 eV. Of that relaxation, 0.06 eV is the correction for the cell's size, mostly for the ions' polarisation beyond it. The motion and its forces are only those within the cell. By the forces that set off that motion, the phonons' mean energy is 15 meV, and so the Huang–Rhys factor is 17. That makes the band 0.15 eV wide at half its height in the cold, and 0.28 eV at 300 K. The two states' parabolas cross 1.1 eV up, which is the classical barrier to capture without light. Any error in HSE06's gap passes into these energies. This capture is at the level (−2/−3), 1.36 eV above the valence-band top and 0.49 eV below the conduction-band bottom. That isn't among the levels above, since the state at a charge of −2 misses being stable by 0.04 eV where it comes nearest. In that state, its 2 nearest P (at first 2.27 Å away) move about 0.1 Å inwards, and its 2 nearest As (at first 2.35 Å away) move about 0.45 Å inwards, and two As have formed a bond of 2.66 Å. Stiff modes rule the phonons' mean energy, so the Huang–Rhys factor is a lower bound. In our tests in GaN, this method's emission peaks were 0.15 to 0.9 eV too low.", "At a charge of −2 or above, the vacancy's holes can bond the anions around it in many ways. So further starting structures brought those anions together, or moved one towards the empty site. The most promising new structures, if any, were also relaxed in r²SCAN, and count where it finds them clearly lower. A still lower one isn't ruled out. That near the conduction-band bottom, and at so high a charge, (−3/−4) may not lie in the gap at all, given the error of the correction for the cell's size.", "The size correction reaches 2.9 eV, so the energy at a charge of −3 and −4 is less sure. The charge +1 is stable by only 0.01 eV, which is within this method's error, so it may not be stable at all. At a charge of 0, +1 and +2 it has in effect become As on Si's site beside a vacancy of As. No barrier to that change was calculated, so a plain vacancy may persist, with other levels. Only the nearest neighbours are listed, so longer bonds may be left out."]}, "run_times": {"this_property": ["Our DFT code, r²SCAN single point (8 atoms, 72 k-points): 8 s on 4 vCPUs (AMD EPYC).", "Our DFT code, HSE06 single point with band energies (8 atoms, 75 k-points, bands at 5 k-points): 75 s on 16 vCPUs (AMD EPYC).", "Our DFT code, r²SCAN single point with band energies (8 atoms, 5×5×5 k-mesh, bands at 4 k-points): 13 s on 4 vCPUs (AMD EPYC).", "Our DFT code, r²SCAN DFPT Γ-point phonons, permittivity and Born charges with their ground state (8 atoms, 128 k-points, further k-points of its own for the field's response): 43 s on 16 vCPUs (AMD EPYC).", "pydefect, finite-size charge corrections, 46 runs: 1 to 3 s each on 4 vCPUs, summing to 1.8 min.", "Its runs, timed or not, include those on the perfect crystal, and any on an element, but not those behind its hull of competing phases."]}}